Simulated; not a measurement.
{"formula": "TlBr", "space_group": "Pm-3m", "property": "a U for most anions' p and metals' d shells, and the gap", "method": {"name": "ACBN0, starting from the crystal as relaxed in r²SCAN+rVV10", "program": "Octopus 16.4; Quantum ESPRESSO 7.5", "run_in": "PBEsol+U by ACBN0", "as_run": ["Octopus calculated a U, less its J, for each shell below, from its own orbitals and occupations by ACBN0, self-consistently in PBEsol, without spin or spin–orbit coupling and with no atom moved."], "by_quantity": ["band gap: PBEsol with ACBN0's U's"], "in_general": "ACBN0 gives most anions' p shells and most metals' filled or filling d shells a U, from their Hartree–Fock energy, self-consistently in PBEsol without spin–orbit coupling. Its orbitals aren't orthogonalised, which can change gaps by 1 eV. A magnet starts from its ground state's order, and its orbitals' states aren't searched. On 67 crystals, four magnetic, our tests missed measured gaps by 0.5 eV on average, and by up to 2.4. Octopus calculates the U's and the bands, and Quantum ESPRESSO checks the gap with the same U's. Our own scripts read the gaps from them."}, "notes": ["Octopus calculated a U, less its J, for each shell below, from its own orbitals and occupations by ACBN0, self-consistently in PBEsol, without spin or spin–orbit coupling and with no atom moved.", "Hubbard U: Tl 5d 13.86 and Br 4p 4.76 eV. No other shell gets one. A state counts towards a U by its share on that shell, so the U is smaller, often by half, where the shell's band mixes with another.", "The band edges were sought on the k-mesh, and at the ground state's own edges and nearest valleys."], "values": {"band_gap_by_ACBN0_in_eV": 2.47, "mean_U_of_the_most_electronegative_anion's_p_shell_by_ACBN0_in_eV": 4.8}, "structure": {"cell": {"a": 3.946}, "sites": [["Tl", "1a", 0, 0, 0], ["Br", "1b", 0.5, 0.5, 0.5]], "relaxed_in": "r²SCAN+rVV10", "starting_structure": "a measured one from the Crystallography Open Database"}, "notes_on_the_results": {"notes": ["Band gap: those U's give 2.47 eV (Quantum ESPRESSO, which checks it, gives 2.45 eV). It is direct. In plain PBEsol, on the same structure, the gap is 1.65 eV."]}, "run_times": {"this_calculation": ["Octopus, PBEsol ACBN0 self-consistent DFT+U ground state with a second run without U (2 atoms, 4×4×4 k-mesh, 24×24×24 real-space grid): 31 s on 16 vCPUs (AMD EPYC)."]}}